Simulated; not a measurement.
{"formula": "HoCrO3", "space_group": "Pnma", "property": "band gap and magnetic moments under pressure", "method": {"name": "r²SCAN+U (U = 1 eV on Cr), from cells of slightly less and more volume with the shape and atoms relaxed, at 0 K", "program": "our DFT code", "known_error": "In our tests of r²SCAN on nine mostly stiff crystals without moments, the gap's dE/d ln V was on average 1.0 eV from the measured one and its dE/dP 7 meV per GPa, though a soft crystal's error per GPa can be many times that, and those tests say nothing of a magnet's slopes; none of those tests used our PAW files with 4f in the core."}, "notes": ["With 4f held in the core, the band edges are those of the other electrons, and the real crystal may have a 4f level between them.", "The remaining notes are on the crystal's structure and ground state.", "Ho is calculated as trivalent, with its 4f electrons held in the core, so their moment and levels are left out. Its PAW file is pslibrary's, regenerated with an added f projector that was set by agreement with VASP.", "In our tests on oxides, the gap in r²SCAN with a U missed measured ones by 0.5 eV on average, and was about as often too wide as too narrow.", "r²SCAN+U can choose the wrong magnetic order, or give one to a crystal that really has none."], "caution": "Some of these results are doubtful; see the notes after them.", "values": {"gap_slope_with_pressure_meV_per_GPa": 3.0, "gap_slope_with_log_volume_eV": -0.65, "least_direct_gap_slope_with_log_volume_eV": null, "log_moment_slope_with_log_volume": 0.25, "hydrostatic_bulk_modulus_GPa": 212}, "structure": {"cell": {"a": 5.524, "b": 7.515, "c": 5.211}, "sites": [["Ho", "4c", 0.0696, 0.25, 0.4807], ["Cr", "4a", 0, 0, 0], ["O", "4c", 0.462, 0.25, 0.6103], ["O", "8d", 0.1972, 0.556, 0.692]], "relaxed_in": "r²SCAN+U (U = 1 eV on Cr)", "starting_structure": "a calculated one from the Materials Project"}, "ground_state": {"method": "r²SCAN+U", "program": "our DFT code", "energy_above_hull_meV_per_atom": 0, "band_gap_eV": 3.0, "magnetic_order_without_4f_moments": "antiferromagnetic"}, "notes_on_the_results": {"notes": ["With 2% less and more volume (steps of 0.02 in ln V), and the shape and atoms relaxed, in the same magnetic order, the pressure changes by +4.43 and −4.06 GPa, which is a bulk modulus of 212 GPa. Each 1% of volume changes a by 0.27%, b by 0.36% and c by 0.37%.", "The r²SCAN+U gap changes by +10 meV when squeezed and by −15 meV when stretched, so dE/d ln V is −0.65 eV and dE/dP is 3.0 meV per GPa.", "The least direct gap changes by +6 meV when squeezed and by −25 meV when stretched. Those make no single slope. The squeezed side alone gives a dE/d ln V of −0.29 eV and the stretched side −1.26, and neither counts as a result.", "The integral of the spin density's size, which is 0.60 μB per atom, changes by −0.51% when squeezed and by +0.51% when stretched, so d ln m/d ln V is 0.25.", "A slope of under 1 eV in the volume is within the method's error, so even its sign is unsure.", "The remaining notes are on the crystal's structure and ground state.", "Learned potentials relaxed some other structures of this formula and put them higher, and DFT didn't calculate them, so one may still be lower."]}, "run_times": {"this_property": ["Our DFT code, r²SCAN+U relaxation in a fixed cell, 8 runs (20 atoms, 200 k-points, spin-polarised): from 27 s (1 step) to 65 s (4 steps) on 16 vCPUs (AMD EPYC), summing to 5.7 min.", "Our DFT code, r²SCAN+U single point with band energies, 3 runs (20 atoms, 200 k-points, spin-polarised): from 23 s (bands at 54 k-points) to 30 s (bands at 75 k-points) on 16 vCPUs (AMD EPYC), summing to 77 s.", "Together these used 1.9 vCPU-hours."]}}